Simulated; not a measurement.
{"formula": "MgCrO4", "space_group": "Cmcm", "property": "electric field gradients and quadrupole couplings", "method": {"name": "r²SCAN", "program": "dft", "known_error": "In our tests on 74 crystals, 83 quadrupole couplings of various elements lay typically 10% from the measured ones, and within 25% four times in five, though small ones can be far off."}, "notes": ["The gradients are for atoms at rest. Vzz is the tensor's principal value of largest size. A coupling is the size of eQVzz/h, for the isotope's tabulated quadrupole moment Q (Stone, IAEA, INDC(NDS)-0833, 2021). A site's number counts its element's sites in the structure's order.", "The remaining notes are on the crystal's structure and ground state.", "In a chromate or an alkali metal's vanadate, the gap in r²SCAN can be too wide, as four were by 15 to 23% in our tests."], "caution": "Some of these results are doubtful; see the notes after them.", "structure": {"cell": {"a": 5.484, "b": 8.315, "c": 6.344}, "sites": [["Mg", "4a", 0, 0, 0], ["Cr", "4c", 0, 0.3587, 0.25], ["O", "8f", 0, 0.2467, 0.0438], ["O", "8g", 0.2478, 0.973, 0.25]], "relaxed_in": "r²SCAN", "starting_structure": "a calculated one from the Materials Project"}, "values": {"sites": {"Mg": {"Vzz_1e21_V_per_m2": 0.47, "asymmetry": 0.77, "Vzz_axis": "along a", "isotope": "25Mg", "quadrupole_coupling_size_MHz": 2.27, "highest_NQR_line_MHz": 0.623}, "Cr": {"Vzz_1e21_V_per_m2": 1.27, "asymmetry": 0.99, "isotope": "53Cr", "quadrupole_coupling_size_MHz": 4.61, "highest_NQR_line_MHz": 2.66}, "O1": {"Vzz_1e21_V_per_m2": 2.66, "asymmetry": 0.62, "isotope": "17O", "quadrupole_coupling_size_MHz": 1.65, "highest_NQR_line_MHz": 0.464}, "O2": {"Vzz_1e21_V_per_m2": 4.8, "asymmetry": 0.03, "isotope": "17O", "quadrupole_coupling_size_MHz": 2.97, "highest_NQR_line_MHz": 0.891}}}, "ground_state": {"method": "r²SCAN", "program": "dft", "energy_above_hull_meV_per_atom": 0, "magnetic_order": "none"}, "notes_on_the_results": {"notes": ["Where the asymmetry is near 1, Vzz's sign and axis say little."]}, "run_times": {"this_property": ["r²SCAN single point with electric field gradients (12 atoms, 288 k-points): 5 s on 4 vCPUs (AMD EPYC)."]}}